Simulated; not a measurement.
{"fragment": "SiCl2", "formula": "SiCl2", "covered_by": "Cl*, 4 in the cell, or 3.5 a nm²", "face": "NiSi(111)", "about": "Part of a network of reactions for the thermal atomic layer deposition of NiSi on itself. The slab was cut from the crystal at rev-vdW-DF2's lattice (a = 5.156, b = 3.364, c = 5.600 Å), and is 8.2 Å thick, with its lowest 57% of atoms held and Ni and Si outermost. In rev-vdW-DF2 it had the lowest surface energy, by only 1 to 3%, of 39 endings of 9 low-index faces that aren't polar, each in its smallest cell, at chemical potentials midway between those of the film's equilibria with its two neighbouring solids. In rev-vdW-DF2's tests of this slab with Cl, CO and an adatom, a finer k-mesh than the energies' moved an energy of adsorption by up to 0.01 eV (0.8%), a wider cell (where the site was the same) by 0.009 eV (0.7%), and more held layers by 0.03 eV (2.3%), where the percentages are of those energies' mean size.", "method": "Plane-wave PAW DFT in our DFT code. rev-vdW-DF2 made the structures and vibrations, from starts that learned potentials proposed, and r²SCAN+rVV10, optB88-vdW and RPBE are single points on those structures. optB88-vdW is close kin to rev-vdW-DF2, so their agreement shows little. RPBE has no dispersion, so it binds large fragments too weakly, to the slab and to each other. A star marks what is adsorbed. Energies are electronic, with no zero-point energy unless they say so. PET-MAD ran with D3 dispersion. The slab is Ni42Si48, with its lowest 51 atoms held, in a cell of 1.16 nm² by 25 Å, with a dipole correction. Its k-mesh is 2×2 shifted for structures and 3×3 shifted for energies, which are extrapolated from a Gaussian smearing of 0.2 eV. Each energy had a search for lower electronic states. rev-vdW-DF2's also tested for a magnet, and the other methods have spin only where it found one. In a bond or a structure the slab's atoms are marked (s) and the layer's (l), and z is from the slab's highest atom under the layer alone. Atoms count as bonded within 1.22 times the sum of their covalent radii plus 0.1 Å, and hollows of different stacking aren't told apart. Wavenumbers are with the slab held still, so by the reduced mass the stretch of a bond to one of its atoms is too low, by up to about half where that atom is much the lighter. The layer is held still too, so the stretch of a heavy atom's bond to one of its light atoms can be several times too low. The layer's copies are spectators, and whatever the equation names is added to them. Every structure has that same count, which stay whole on the slab but are arranged anew, and its energy is taken against the layer alone, as its own search arranged it, which needn't be the lowest way. What is added can squeeze the spectators into the rest of a small cell, which can cost more than on a wide face at this coverage. Only a metal atom that is added, bare or in a complex, may bond to spectators, and not if one of its ligands is their like. Any other bond to one counts as another species, and so as another step. Whether such a layer would form, or last at a process's temperature, isn't tested here.", "the_layer_alone_in_rev-vdW-DF2": {"copies_by_their_bonds": {"Cl to 1 Si": 4}}, "known_errors": ["Against 9 binding energies of H, O and small molecules on Ru, Rh and Ir, derived from measurements, the mean absolute error was 0.33 eV (29% of the mean size) in rev-vdW-DF2, 0.49 (43%) in r²SCAN+rVV10, 0.33 (29%) in optB88-vdW and 0.29 (25%) in RPBE. In rev-vdW-DF2, all of them were too strong. RPBE's error is mostly that of NH₃ and two alkanes, which it binds too weakly or not at all. In rev-vdW-DF2, 7 differences between them of over 0.2 eV (0.61 on average) were 25% off, and 100% had the right sign. So rev-vdW-DF2 missed our pass mark (0.2 eV and 25%, with differences under 50% off and 85% right in sign). Trends between faces are barely tested. No measured case had a halogen, a precursor or a large ligand, or was on Mo or a compound.", "That check is of clean faces. Among spectators only two values were checked, water's binding among O on Ru and CO's barrier to burning among O on Rh (with 0.44 of a layer, against the measured 0.5), and the mean absolute error was 0.18 eV (20% of the mean size) in rev-vdW-DF2, 0.33 (37%) in r²SCAN+rVV10, 0.18 (21%) in optB88-vdW and 0.27 (30%) in RPBE. These are too few for a pass.", "A lower arrangement may exist. A fragment that is no step's reactant has seldom had such a start.", "Of 161 random states and tops on covered faces, a search twice as long from another seed found one lower by over 0.1 eV for 29 (18%), by 1.12 eV at most, and only a higher one for 25. It found one for 1 of the 2 that had none.", "In 14 random cases with no spin in the narrower cells, VASP's r²SCAN+rVV10 gave the saddles' heights over their two ends within 0.008 eV of this program's on average (1.0% of their mean size), and 0.04 eV at worst."], "search": "The learned potential PET-MAD relaxed 62 starts, and then 32 changes to the lowest. Some were set aside, as it bonded to a spectator (9 starts); it broke up (5 starts). Another learned potential relaxed the lowest again. DFT relaxed 5 of the proposed structures.", "reaction": "SiCl2(g) → SiCl2*", "its_energy_eV": {"covered": {"rev-vdW-DF2": -1.85, "r²SCAN+rVV10": -2.26, "optB88-vdW": -1.78, "RPBE": -0.91, "range": "1.35 eV, 79% of their mean size (0.48 eV without RPBE)", "signs": "agree"}, "clean": {"rev-vdW-DF2": -2.4, "r²SCAN+rVV10": -2.8, "optB88-vdW": -2.39, "RPBE": -1.79}}, "rise_from_the_clean_face_eV": {"rev-vdW-DF2": 0.55, "r²SCAN+rVV10": 0.54, "optB88-vdW": 0.62, "RPBE": 0.88, "range": "0.34 eV, 53% of their mean size (0.08 eV without RPBE)", "signs": "agree"}, "in_rev-vdW-DF2": {"bonded": "Si to 1 Ni and 3 Si", "bonded_on_the_clean_face": "Si to 2 Si", "bonds_to_the_slab_Å": {"Si2–Ni(s)": [2.38], "Si2–Si(s)": [2.44, 2.62, 2.69]}, "own_bonds_Å": {"Cl1–Si2": 2.1, "Si2–Cl3": 2.11}, "bader_charge_e": -0.09, "bader_charges_e": {"Cl1": -0.7, "Si2": 1.31, "Cl3": -0.7}, "work_function_eV": {"the_layer_alone": 5.4, "with_it": 5.51}, "wavenumbers_cm-1": "64 83 105 120 133 224 250 465 476", "to_the_nearest_spectators_Å": ["Cl3–Cl(l) 3.36", "Cl1–Cl(l) 3.41", "Cl3–Cl(l) 3.57"], "structure_Å": "Cl1 0.00 0.00 2.68; Si2 -0.05 -1.46 1.18; Cl3 -0.50 -3.13 2.37; Si(s) -1.05 -3.14 -0.68; Ni(s) -1.64 -0.82 -0.48; Si(s) 0.37 0.47 -0.55; Si(s) 1.93 -2.05 -0.13; Cl(l) 1.60 -5.72 2.02; Cl(l) 3.24 0.88 2.06; Cl(l) -3.90 -2.09 2.03"}, "run_times": ["a search for a fragment's layers with the learned potential PET-MAD (106 atoms): 2,197 s on 16 vCPUs (AMD EPYC).", "anneals by molecular dynamics, and relaxations with a learned potential, and not DFT (94 atoms): 143 s on one shared H100.", "relaxations with a learned potential, and not DFT, 2 runs (94 to 97 atoms): 1 s each on one shared H100.", "rev-vdW-DF2 relaxation of a slab in our DFT code, 10 runs (94 to 97 atoms): 54 to 199 s each on 16 vCPUs (AMD EPYC, Intel Xeon).", "rev-vdW-DF2 single point on a slab in our DFT code, with a search for lower electronic states, 4 runs (94 to 97 atoms): 86 to 327 s each on 16 vCPUs (AMD EPYC, Intel Xeon).", "a search for a fragment's poses with the learned potential PET-MAD (93 atoms): 451 s on 16 vCPUs (AMD EPYC).", "a search for a fragment's poses among spectators with the learned potential PET-MAD (97 atoms): 237 s on 16 vCPUs (AMD EPYC).", "r²SCAN+rVV10 single point on a slab in our DFT code, with a search for lower electronic states, 2 runs (94 to 97 atoms): 178 to 520 s each on 16 vCPUs (AMD EPYC, Intel Xeon).", "optB88-vdW single point on a slab in our DFT code, with a search for lower electronic states, 2 runs (94 to 97 atoms): 81 to 148 s each on 16 vCPUs (AMD EPYC, Intel Xeon).", "RPBE single point on a slab in our DFT code, with a search for lower electronic states, 2 runs (94 to 97 atoms): 44 to 59 s each on 16 vCPUs (AMD EPYC).", "rev-vdW-DF2 force constants of an adsorbate by finite differences in our DFT code (97 atoms): 558 s on 16 vCPUs (Intel Xeon)."]}